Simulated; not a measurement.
{"formula": "K2Ni(CO3)(PO4)", "space_group": "P2_1/m", "property": "orbital make-up of the electronic states", "method": {"name": "r²SCAN+U (U = 2.4 eV on Ni), with Löwdin's projections of the states", "program": "our DFT code", "known_error": "In our tests on eleven compounds of Cr to Ni, VASP's U, which acts on other orbitals than our DFT code's, gave the d states 1 to 9 points more of the valence edge, in one made the lowest empty state another band's, and moved the d states' centre up by up to 0.4 eV and the anion's p down by up to 0.6 in the five where those were compared, while another choice of orbitals often changes a share by 10 to 60% of itself."}, "notes": ["Our DFT code projects the states on free atoms' orbitals, made orthogonal by Löwdin's method, and our own script averages over energy, so counts and shares are approximate.", "A shell's centre is the mean energy of the middle 80% of its filled states, over all its element's atoms, and its marks are the means around their 10% and 90% points. Its count includes its share of the bonds, so a formally empty shell has one too.", "What a shell has below the lowest energy that is counted, as in the 2s bands of N, O and F, is left out, so its count can be short.", "Energies are from the valence-band top, and states are counted down to −12 eV, or −17 for K 3p. A shell may have gaps between its marks, so its centre is a mean and needn't be a level. Weight in a distant band can pull a mark far out, and the centre too.", "The U lowers the filled states of the shell that it acts on and raises the empty ones, so these figures depend on its size.", "The shares of the highest filled and the lowest empty state are means over any states that are degenerate with them. Those within 0.3 eV can differ, since a flatter band nearby can outweigh that state.", "The rest of the states lies in shells that aren't named, such as most elements' outer s, or in no orbital, as between the atoms. Most metals' empty p shells aren't projected on, so their neighbours' counts and shares take in part of that weight.", "The remaining notes are on the crystal's structure and ground state.", "In our tests on oxides, the gap in r²SCAN with a U missed measured ones by 0.5 eV on average, and was about as often too wide as too narrow.", "r²SCAN+U can choose the wrong magnetic order, or give one to a crystal that really has none."], "caution": "The crystal's structure or ground state is in some doubt; see the notes after the results.", "values": {"filled_shells": {"K 3p": {"electrons_per_atom": 6.0, "centre_eV": -11.5, "lower_mark_eV": -12.0, "upper_mark_eV": -11.1}, "Ni 3d": {"electrons_per_atom": 8.1, "centre_eV": -3.36, "lower_mark_eV": -5.8, "upper_mark_eV": -1.5}, "C 2p": {"electrons_per_atom": 1.4, "centre_eV": -6.58, "lower_mark_eV": -7.2, "upper_mark_eV": -4.9}, "P 3p": {"electrons_per_atom": 1.1, "centre_eV": -4.75, "lower_mark_eV": -6.2, "upper_mark_eV": -2.2}, "O 2p": {"electrons_per_atom": 4.9, "centre_eV": -3.15, "lower_mark_eV": -7.2, "upper_mark_eV": -0.6}}, "shares_within_0.3_eV_of_the_valence_band_top_percent": {"O 2p": 94, "Ni 3d": 4, "the rest": 1}, "shares_within_0.3_eV_of_the_conduction_band_bottom_percent": {"O 2p": 73, "Ni 3d": 24, "the rest": 2}, "shares_of_the_highest_filled_state_percent": {"O 2p": 95, "Ni 3d": 4, "the rest": 1}, "shares_of_the_lowest_empty_state_percent": {"O 2p": 73, "Ni 3d": 25, "the rest": 2}}, "structure": {"cell": {"a": 5.317, "b": 6.919, "c": 9.46, "beta": 91.72}, "sites": [["K", "4f", 0.2542, 0.0312, 0.2456], ["Ni", "2e", 0.2199, 0.25, 0.8588], ["C", "2e", 0.2628, 0.25, 0.6087], ["P", "2e", 0.7226, 0.25, 0.0708], ["O", "2e", 0.0501, 0.25, 0.6726], ["O", "2e", 0.2858, 0.25, 0.4798], ["O", "2e", 0.4363, 0.25, 0.0239], ["O", "2e", 0.4499, 0.25, 0.7008], ["O", "2e", 0.8828, 0.25, 0.9371], ["O", "4f", 0.2288, 0.5675, 0.8401]], "relaxed_in": "r²SCAN+U (U = 2.4 eV on Ni)", "starting_structure": "a calculated one from the Materials Project"}, "ground_state": {"method": "r²SCAN+U", "program": "our DFT code", "energy_above_hull_meV_per_atom": 62, "magnetic_order": "antiferromagnetic"}, "notes_on_the_results": {"notes": ["The highest energy at which K 3p holds most of the states is −11.15 eV, and the next band begins 2.35 eV above that.", "The remaining notes are on the crystal's structure and ground state.", "The electrons with a U may settle in several states, and this is the lowest that a search found in this cell."]}, "run_times": {"this_property": ["Our DFT code, r²SCAN+U single point with density of states (48 atoms, 54 k-points, 264-point k-mesh for the density of states, spin-polarised): 10 min on 16 vCPUs (Intel Xeon)."]}}